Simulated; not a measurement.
{"material": "amorphous Al₇₅Sc₂₅ oxide", "nominal_atomic_percent": {"Al": 30.0, "O": 60.0, "Sc": 10.0}, "how_its_cells_were_made": "The learned potential PET-MAD-S 1.6 cooled 6 melts of about 100 atoms (starting temperature 3200 to 3600 K) at 71 to 79 K/ps, with its pressure corrected to DFT's, to 45% of their starting temperature, and then to 300 K in a few ps. VASP, in r²SCAN+rVV10 without spin, then relaxed each glass's atoms and volume at 0 K. Springs kept the hot anions from pairing. So fast a quench leaves more disorder than a real glass has, and the composition may really crystallise or unmix.", "cell": "Number 1 of 6. One cell's values scatter about the glass's.", "atoms_in_the_cell": {"Al": 30, "O": 60, "Sc": 10}, "structure": {"method": "A learned potential's quench, last relaxed in r²SCAN+rVV10 by our DFT code.", "cubic_cell_side_angstrom": 10.182, "positions_angstrom": {"Al": [[6.05, 2.57, 1.95], [5.35, 9.34, 5.41], [1.96, 1.7, 1.85], [2.64, 6.43, 2.26], [6.97, 7.24, 6.72], [4.51, 1.13, 10.1], [6.3, 7.64, 1.39], [5.95, 3.01, 5.4], [5.11, 1.53, 7.3], [8.86, 9.63, 2.15], [3.32, 8.99, 2.6], [8.75, 6.86, 4.16], [2.35, 2.7, 9.04], [1.15, 4.73, 0.79], [1.0, 5.25, 5.96], [3.09, 7.23, 5.04], [7.15, 6.09, 9.14], [3.9, 8.04, 9.84], [8.33, 1.96, 3.72], [10.09, 4.87, 8.52], [5.58, 6.24, 4.24], [9.26, 2.42, 1.05], [4.37, 4.17, 0.46], [9.69, 8.18, 7.83], [0.04, 4.66, 3.44], [5.9, 9.87, 2.78], [9.59, 1.24, 8.44], [2.02, 7.23, 7.61], [3.3, 1.12, 4.75], [7.27, 5.19, 1.64]], "O": [[8.08, 7.4, 8.18], [2.59, 2.13, 3.4], [0.2, 5.94, 10.04], [7.25, 9.1, 1.71], [0.24, 3.61, 1.88], [4.84, 7.61, 5.23], [5.87, 0.74, 8.81], [3.52, 4.17, 8.97], [0.48, 1.3, 0.97], [9.26, 3.32, 4.26], [6.74, 9.7, 4.32], [5.42, 2.71, 0.08], [8.44, 1.19, 2.14], [2.24, 10.14, 1.96], [3.48, 9.76, 9.6], [8.62, 2.12, 9.59], [2.68, 5.91, 6.28], [3.53, 1.73, 8.13], [6.05, 6.13, 7.68], [10.09, 6.02, 4.84], [6.19, 6.26, 2.57], [5.37, 4.7, 5.08], [7.26, 6.74, 5.07], [6.64, 2.47, 3.75], [7.76, 6.67, 0.61], [4.2, 2.52, 5.32], [6.55, 1.46, 6.16], [7.62, 3.46, 1.41], [4.26, 0.13, 6.42], [1.74, 0.75, 5.59], [9.39, 8.32, 3.33], [2.2, 8.36, 6.19], [9.21, 1.66, 6.82], [0.97, 5.93, 2.35], [5.69, 7.96, 9.9], [1.16, 8.63, 8.5], [1.51, 4.16, 4.56], [8.29, 4.75, 8.72], [4.96, 8.44, 2.27], [8.85, 9.79, 8.4], [3.47, 7.0, 8.52], [6.0, 5.09, 0.02], [2.89, 5.0, 1.16], [4.81, 3.78, 2.26], [5.38, 0.91, 1.64], [9.39, 0.67, 4.46], [9.49, 8.65, 6.11], [9.85, 8.92, 0.85], [2.88, 7.76, 1.11], [0.42, 6.4, 7.49], [0.95, 3.71, 9.5], [2.99, 2.13, 0.47], [4.2, 10.01, 3.93], [5.71, 3.34, 7.39], [3.66, 6.02, 3.68], [8.68, 5.66, 2.78], [0.48, 3.93, 7.0], [1.17, 1.14, 8.63], [2.23, 8.04, 3.67], [6.55, 8.95, 6.83]], "Sc": [[9.68, 7.0, 1.35], [6.94, 9.29, 8.89], [0.67, 9.19, 4.78], [1.33, 9.8, 0.15], [0.37, 2.43, 5.55], [6.97, 3.22, 9.09], [8.1, 0.12, 6.01], [3.56, 3.91, 3.89], [4.39, 5.07, 7.46], [2.51, 10.17, 7.5]]}}, "density": {"method": "The volume that VASP's r²SCAN+rVV10 gave after the learned potential's quench.", "known_error": "It was 4% from the measured density (root mean square) in 45 oxide glasses and dense films.", "g_per_cm3": 3.49}, "thermal_conductivity": {"method": "Calculated by the harmonic theory of Allen and Feldman, in r²SCAN+rVV10 without spin, by our plane-wave PAW DFT code. That relaxed the cell's atoms again at its volume, to 0.003 eV/Å, and found its force constants by perturbation theory, at 500 eV and Γ. They were interpolated to 4×4×4 wavevectors, with the long-ranged forces of the Born charges. A mode's diffusivity sums its couplings to the others by the heat flux, and we gave that sum's delta function a Gaussian's standard deviation of 1.5 meV, which is four spacings of the lower half of the modes. The modes have Bose–Einstein statistics, and the structure is frozen at every temperature. Anharmonicity, the long free paths of sound waves, any electrons' heat and a film's interfaces are left out.", "known_error": "It usually reads low, and it failed its check on films. For about 55 bulk oxide glasses at room temperature, it gave a median 0.8 of the measured value, and 0.65 to 1.1 for eight in ten. About a quarter of those were measured as diffusivities, which we multiplied by our own heat capacities. For 19 oxide and nitride films the median was 0.8 too, but that range was 0.5 to 1.6, and it predicted the changes between one laboratory's films no better than assuming none. In–Zn and In–Ga–Zn oxides read 0.45 to 0.75, and no oxide of Hf or Zr could be checked. Other temperatures are nearly unchecked, and the cold values can be much lower still, as Si₃N₄'s was at 100 K.", "cautions": ["Some of these results are doubtful; see the notes after them."], "at_300_k_w_per_m_k": 1.5, "along_x_y_and_z_at_300_k_w_per_m_k": [1.45, 1.51, 1.55], "by_temperature_w_per_m_k": {"100 K": 0.573, "150 K": 0.91, "200 K": 1.17, "250 K": 1.36, "300 K": 1.5, "400 K": 1.68, "500 K": 1.79, "600 K": 1.85}, "notes_on_the_results": {"cautions": ["In this cell, halving or doubling the Gaussian changes the value at 100 K by 11%."]}}, "dielectric_response": {"method": "Perturbation theory in r²SCAN+rVV10 by our DFT code, on a shifted 2×2×2 mesh, with the ions' part from the harmonic modes at Γ. One soft mode can dominate that part in a cell.", "known_error": "These weren't themselves checked against measurements. In 356 oxide cells both constants were a median 2% above those of a method in VASP, whose static constant erred by about 25% against measured oxides. That one was 1.6 to 1.8 times too high for five of nine films with much La or Zr, and only 0.4 to 0.6 of the four highest measured constants, those of Nb₂O₅, SrTa₂O₆, LaLuO₃ and a bismuth borate.", "electronic_dielectric_constant": 3.28, "static_dielectric_constant": 12.6, "mean_born_charges_e": {"Al": 2.86, "O": -2.02, "Sc": 3.52}}, "run_times": ["r²SCAN+rVV10 relaxation, perturbation theory with a field and Allen–Feldman sums in our DFT code (100 atoms): 418 s on 16 vCPUs (AMD EPYC)."]}